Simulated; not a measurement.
{"formula": "SrRu(PO4)2", "space_group": "C2/m", "property": "magnetic ground state among collinear orders", "method": {"name": "r²SCAN", "program": "dft", "known_error": "On insulators without a U in our tests, it told rightly whether a magnet has a net moment or is an antiferromagnet in 124 of 135, missed measured ordered moments by 0.4 μB on average, and gave an order to 9 of 22 that really have none. Its competing phases and elements may have used one too. Put on one zero, their energies agreed within 0.13 meV per atom in nine of ten, but about one magnetic run in fifty ended in another state."}, "notes": ["The moments are spins alone, and a site's is that within a sphere whose radius is about 0.4 of its atom's shortest bond. That holds only a third to three quarters of a 4d or 5d ion's spin.", "A label such as O1 counts that element's sites, in the structure's order."], "caution": "Some of these results are doubtful; see the notes after them.", "structure": {"cell": {"a": 7.968, "b": 5.23, "c": 7.409, "beta": 94.17}, "sites": [["Sr", "2a", 0, 0, 0], ["Ru", "2c", 0, 0, 0.5], ["P", "4i", 0.3694, 0, 0.7122], ["O", "4i", 0.242, 0, 0.5458], ["O", "4i", 0.3013, 0, 0.8964], ["O", "8j", 0.019, 0.2568, 0.3015]], "relaxed_in": "r²SCAN", "starting_structure": "a calculated one, made by putting other elements into a structure from the Materials Project or the Crystallography Open Database and relaxing it with the learned potential PET-OMat"}, "values": {"magnetic_order": "antiferromagnetic", "kind_of_order_is_decided_in_this_method": true, "net_moment_μB_per_formula_unit": 0.0, "site_moments_μB": {"Ru": [1.09, -1.09], "O1": [0.08, -0.08], "O3": [0.03, -0.03]}, "list_of_orders": [{"order": "the ground state's order (spins opposed in half of the Ru–Ru pairs at 4.76 Å and none at 7.41 Å)", "energy_meV_per_magnetic_atom": -11.5}, {"order": "spins opposed in half of the Ru–Ru pairs at 4.76 Å and all at 7.41 Å", "energy_meV_per_magnetic_atom": -11.4}, {"order": "spins opposed in all of the Ru–Ru pairs at 4.76 Å and all at 7.41 Å", "energy_meV_per_magnetic_atom": -10.4}, {"order": "spins opposed in all of the Ru–Ru pairs at 4.76 Å and none at 7.41 Å", "energy_meV_per_magnetic_atom": -10.3}, {"order": "parallel spins", "energy_meV_per_magnetic_atom": 0}]}, "ground_state": {"method": "r²SCAN", "program": "dft", "energy_above_hull_meV_per_atom": 5}, "notes_on_the_results": {"notes": ["By their coarse meshes of k-points, the list's energies can be several meV off.", "Spins are opposed in half of the Ru–Ru pairs at 4.77 Å and in all at 5.23 Å. The spins form alternating (110) layers, 4.4 Å apart.", "This is the lowest state found from seven collinear starts. The list's distances and energies, per Ru, are from rougher runs with fewer k-points, on the structure relaxed from parallel spins. With the two compared states relaxed and with the full k-points, this state lies 11.9 meV per Ru below parallel spins. The list leaves out further states, from 0.0 up.", "Without a U, the gap in r²SCAN of a compound with moments on an open d shell can be several times too narrow.", "The ground state leaves out spin–orbit coupling, which is strong on Ru, and can change or remove the moments, and with them the order and any gap."]}}